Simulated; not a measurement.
{"formula": "Cu3SbSe4", "space_group": "I-42m", "property": "the elastic constants, and the bulk, shear and Young's moduli, in a hybrid", "method": {"name": "small strains in a hybrid, starting from the crystal as relaxed in r²SCANh", "program": "dft", "run_in": "r²SCANh", "as_run": ["The DFT code strained the relaxed crystal in r²SCANh. Its stresses are corrected for a coarse k-mesh by runs of r²SCAN. r²SCAN has next to no gap there, so that correction is rough. With unscreened exchange a metal's shear constants may be further off."], "in_general": "The crystal is strained slightly along each independent direction, in the hybrid that relaxed it and its own magnetic order. Each cell's atoms are relaxed on a coarse k-mesh, and r²SCAN's change of stress on a fine one corrects for that, except in a magnetic or correlated insulator, or where a strain nearly closes r²SCAN's gap. The moduli are Hill's means at 0 K. The DFT code relaxes the crystal and each strained cell's atoms, and gives the stresses. Our own scripts combine them and fit the constants."}, "caution": "Some of these results are doubtful; see the notes after them.", "structure": {"cell": {"a": 5.653, "c": 11.277}, "sites": [["Cu", "2a", 0, 0, 0], ["Cu", "4d", 0, 0.5, 0.25], ["Sb", "2b", 0, 0, 0.5], ["Se", "8i", 0.2392, 0.2392, 0.132]], "relaxed_in": "r²SCANh", "starting_structure": "a measured one from the Crystallography Open Database"}, "values": {"bulk_modulus_in_GPa": 66, "shear_modulus_in_GPa": 27, "Young's_modulus_in_GPa": 71}, "notes_on_the_results": {"notes": ["The DFT code strained the relaxed crystal in r²SCANh. Its stresses are corrected for a coarse k-mesh by runs of r²SCAN. r²SCAN has next to no gap there, so that correction is rough. With unscreened exchange a metal's shear constants may be further off.", "Elastic constants in GPa (atoms relaxed under strains of about 2%, x along a and y in the plane of a and b): C₁₁ = 87.2, C₁₂ = 55.2, C₁₃ = 54.7, C₃₃ = 87.8, C₄₄ = 37.9, C₆₆ = 38.1.", "A polycrystal, by Hill's mean: bulk modulus 65.7 GPa, shear modulus 27.0 GPa, Young's modulus 71.3 GPa, Poisson's ratio 0.32.", "With 147 k-points on the coarse mesh in place of 75, the bulk and shear moduli are 66.0 and 27.2 GPa, and single strains' stiffnesses move by up to 2%.", "Held at the hybrid's lattice and not its own, and with its atoms relaxed, r²SCAN gives a bulk modulus of 66.9 GPa and a shear modulus of 23.7 GPa."], "on_the_method": {"caveats": ["With 147 k-points on the coarse mesh in place of 75, the bulk and shear moduli are 66.0 and 27.2 GPa, and single strains' stiffnesses move by up to 2%."]}}, "run_times": {"this_calculation": ["r²SCAN relaxation in a fixed cell for the elastic constants, 5 runs (8 atoms, 12×12×12 k-mesh): from 2.3 min (4 steps) to 9.0 min (7 steps) on 16 vCPUs (Intel Xeon), summing to 29 min.", "r²SCANh relaxation in a fixed cell for the elastic constants, 4 runs (8 atoms, 75 k-points): from 4.3 min to 22 min (both of those: 5 steps) on 16 vCPUs (AMD EPYC), summing to 37 min.", "r²SCAN single point for the elastic constants, 8 runs (8 atoms): from 13 s (75 k-points) to 26 s (147 k-points) on 4 vCPUs, summing to 2.5 min.", "r²SCAN single point for the elastic constants, 4 runs (8 atoms, 12×12×12 k-mesh): 38 to 63 s each on 16 vCPUs (AMD EPYC), summing to 3.2 min.", "r²SCANh single point for the elastic constants, 4 runs (8 atoms, 147 k-points): 95 s to 5.3 min each on 16 vCPUs, summing to 15 min.", "Together these used 23 vCPU-hours."]}}